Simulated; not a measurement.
{"formula": "Ag4V2O7", "space_group": "Pbca", "property": "relaxed structure and ground state", "method": {"name": "PBE+D3", "program": "dft", "in_general": "The crystal is relaxed with density functional theory in a plane-wave PAW code, using PBE+D3, with spin. That is PBE, a GGA functional, with the D3(BJ) correction for dispersion forces. DFT starts from a learned potential's guess (PET-MAD or PET-OMat) where that lies near the starting structure, and from the starting structure too where the guess goes far. A few collinear magnetic orders are tried wherever a moment survives, and the relaxation keeps the starting symmetry unless such an order lowers it. All this is at 0 K, for perfectly ordered crystals, without zero-point energy, spin–orbit coupling or a Hubbard U."}, "values": {"volume_Å3_per_atom": 13.88, "density_g_per_cm3": 5.94, "formation_energy_eV_per_atom": -1.262, "band_gap_eV": 1.3, "least_direct_gap_eV": 1.3, "magnetic_order": "none"}, "structure": {"cell": {"a": 10.816, "b": 14.185, "c": 18.816}, "sites": [["Ag", "8c", 0.0003, 0.1602, 0.0927], ["Ag", "8c", -0.0087, 0.6169, 0.9167], ["Ag", "8c", 0.0019, 0.1143, 0.4257], ["Ag", "8c", 0.0137, 0.1207, 0.9123], ["Ag", "8c", 0.2261, 0.0763, 0.6795], ["Ag", "8c", 0.2535, 0.13, 0.3363], ["Ag", "8c", 0.2444, 0.1209, 0.8351], ["Ag", "8c", 0.2326, 0.1772, 0.1664], ["V", "8c", 0.0139, 0.7305, 0.7375], ["V", "8c", 0.0124, 0.0441, 0.2477], ["V", "8c", 0.2405, 0.0182, 0.9978], ["V", "8c", 0.2399, 0.7109, 0.4993], ["O", "8c", 0.0215, 0.0494, 0.701], ["O", "8c", 0.0404, 0.6494, 0.2048], ["O", "8c", 0.0629, 0.5349, 0.3316], ["O", "8c", 0.0754, 0.7645, 0.3206], ["O", "8c", 0.0949, 0.659, 0.6803], ["O", "8c", 0.1233, 0.7122, -0.0106], ["O", "8c", 0.1264, 0.1005, 0.007], ["O", "8c", 0.1436, 0.2164, 0.762], ["O", "8c", 0.1598, 0.5195, 0.0685], ["O", "8c", 0.1605, 0.2124, 0.4274], ["O", "8c", 0.1659, 0.5954, 0.501], ["O", "8c", 0.1711, 0.0547, 0.235], ["O", "8c", 0.1855, 0.2218, 0.5793], ["O", "8c", 0.183, 0.524, 0.9179]], "relaxed_in": "PBE+D3", "starting_structure": "a measured one from the Crystallography Open Database", "before_relaxation": {"space_group": "Pbca", "cell": {"a": 10.89, "b": 13.925, "c": 18.82}, "sites": [["Ag", "8c", 0.0009, 0.1409, 0.0898], ["Ag", "8c", 0.0018, 0.6235, 0.9165], ["Ag", "8c", 0.0091, 0.1146, 0.4176], ["Ag", "8c", 0.009, 0.1303, 0.9141], ["Ag", "8c", 0.2228, 0.1011, 0.6733], ["Ag", "8c", 0.2485, 0.1221, 0.3294], ["Ag", "8c", 0.2493, 0.1295, 0.8355], ["Ag", "8c", 0.2488, 0.1576, 0.161], ["V", "8c", 0.0142, 0.7493, 0.743], ["V", "8c", 0.0174, 0.0166, 0.2421], ["V", "8c", 0.2451, 0.0032, 0.9981], ["V", "8c", 0.2446, 0.7291, 0.5012], ["O", "8c", 0.01, 0.0818, 0.7089], ["O", "8c", 0.032, 0.622, 0.2105], ["O", "8c", 0.065, 0.5067, 0.3347], ["O", "8c", 0.085, 0.74, 0.324], ["O", "8c", 0.095, 0.6945, 0.6786], ["O", "8c", 0.127, 0.6926, 0.0009], ["O", "8c", 0.132, 0.0846, 0.0049], ["O", "8c", 0.144, 0.2381, 0.7584], ["O", "8c", 0.159, 0.5031, 0.0694], ["O", "8c", 0.168, 0.232, 0.4251], ["O", "8c", 0.168, 0.6114, 0.5003], ["O", "8c", 0.172, 0.0289, 0.2271], ["O", "8c", 0.172, 0.2333, 0.5783], ["O", "8c", 0.179, 0.5078, 0.9175]]}}, "measured": ["The calculation began from the structure of COD 1007100 (Masse et al., Acta Crystallographica C (39,1983-), 1983)."], "notes_on_the_results": {"notes": ["Relaxed Ag₄V₂O₇: space group Pbca, 208 atoms in the primitive cell, 13.88 Å³ per atom, 5.94 g/cm³", "Neighbours: Ag1 has 6 O at 2.28 to 2.73 Å and 3 Ag (1 at 2.88, 1 at 3.02 and 1 at 3.17 Å). Ag2 has 6 O at 2.39 to 2.63 Å and 5 Ag at 2.97 to 3.29 Å. Ag3 has 5 O (2 at 2.21 and 3 at 2.51 to 2.78 Å, the nearest two 176° apart) and 1 Ag at 2.97 Å. Ag4 has 5 O (2 at 2.17 to 2.18 and 3 at 2.56 to 2.87 Å, the nearest two 173° apart) and 1 Ag at 2.89 Å [distorted AgO₅ trigonal bipyramid; 2 more O at 3.35 to 3.44 Å]. Ag5 has 6 O at 2.26 to 2.83 Å and 2 Ag at 3.00 and 3.02 Å. Ag6 has 6 O at 2.31 to 2.85 Å and 1 Ag at 3.02 Å [distorted AgO₆ trigonal prism; 3 more O at 3.26 to 3.34 Å]. Ag7 has 4 O (2 at 2.22, 1 at 2.55 and 1 at 2.96 Å, the nearest two 171° apart) and 2 Ag at 2.89 and 3.00 Å [AgO₄, with angles of 78 to 171°; 1 more O at 3.07 Å]. Ag8 has 5 O (2 at 2.24 to 2.26, 2 at 2.54 to 2.59 and 1 at 2.99 Å, the nearest two 147° apart) and 1 Ag at 2.88 Å [1 more O at 3.12 Å]. V1, V2, V3 and V4 have 4 O at 1.68 to 1.83 Å [VO₄ tetrahedron, angles 102 to 116°]. O1 and O7 have 1 V at 1.68 to 1.71 Å and 2 Ag at 2.18 to 2.42 Å. O2 and O11 have 2 V at 1.80 to 1.83 Å (123 to 127° apart) and 2 Ag at 2.55 to 2.68 Å. O3 and O14 have 1 V at 1.70 to 1.72 Å and 4 Ag (2 at 2.22 to 2.46 and 2 at 2.73 to 2.96 Å). O4 and O13 have 1 V at 1.70 to 1.71 Å and 4 Ag at 2.24 to 2.83 Å. O5 and O10 have 1 V at 1.72 to 1.73 Å and 3 Ag (2 at 2.17 to 2.31 and 1 at 2.87 to 2.99 Å). O6 has 1 V at 1.68 Å and 3 Ag (1 at 2.39, 1 at 2.51 and 1 at 2.73 Å). O8 has 1 V at 1.71 Å and 4 Ag (1 at 2.22 and 3 at 2.54 to 2.85 Å). O9 has 1 V at 1.71 Å and 3 Ag (1 at 2.21, 1 at 2.55 and 1 at 2.59 Å). O12 has 1 V at 1.74 Å and 3 Ag (1 at 2.26, 1 at 2.36 and 1 at 2.40 Å). The shortest Ag–V distance is 3.20 Å and V–V 3.22 Å.", "DFT ends in this structure from the starting structure. From a learned potential's guess it ends with 200 of the 208 atoms over 0.15 Å from their places here, by up to 1.00 Å for Ag, in a cell that is strained by up to 3%. That is 224 meV higher for all 208 atoms together.", "Formation energy: −1.262 eV per atom, from fcc Ag (space group Fm-3m), bcc V (space group Im-3m) and O₂ molecules.", "Magnetism: no moments. No lower state came from starting with parallel or opposed spins.", "Band gap (PBE+D3): 1.30 eV, direct, at Γ."]}, "run_times": {"this_calculation": ["The learned potential PET-OMat, first guess at the structure, which DFT may not use (208 atoms): 1.9 min on 4 vCPUs (AMD EPYC).", "PBE+D3 single point, 10 runs (208 atoms): from 50 s (4 k-points, light settings) to 8.0 min (18 k-points) on 16 vCPUs, summing to 30 min.", "PBE+D3 relaxation, 4 runs (208 atoms, 4 k-points): from 69 s (2 steps) to 6.7 min (15 steps) on 16 vCPUs, summing to 15 min.", "PBE+D3 single point with band energies, 2 runs (208 atoms, 4 k-points): 86 s (bands at 5 k-points) and 2.9 min (bands at 20 k-points) on 16 vCPUs (AMD EPYC).", "s-dftd3, D3 dispersion energies at several volumes (208 atoms): 1 s on 4 vCPUs (Intel Xeon).", "Together these used 13 vCPU-hours."]}}